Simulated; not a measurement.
{"formula": "BiPO4", "space_group": "Pmn2_1", "property": "Bader charges", "method": {"name": "r²SCAN, with Bader's analysis of the density", "program": "our DFT code", "known_error": "In our tests on over 100 crystals, our DFT code's and VASP's mean charges of an element differed by 0.01 e in the median, and by about 0.3 e at most, in perchlorates, where our DFT code's match a calculation with all the electrons."}, "notes": ["A Bader charge is not an oxidation state: in a salt it's usually smaller, and in an alloy it also counts how the atoms share the space.", "Our own script averages the atoms' charges, and gives any maximum of the density on a bond between two like atoms of a non-metal or metalloid to those atoms.", "The values leave out spin–orbit coupling.", "The remaining notes are on the crystal's structure and ground state.", "With spin–orbit coupling a gap in r²SCAN is usually too narrow, so it needn't be nearer the real one than the gap without."], "caution": "The crystal's structure or ground state is in some doubt; see the notes after the results.", "values": {"mean_charges_e": {"Bi": 2.15, "P": 3.86, "O": -1.5}, "mean_basin_volumes_Å3": {"Bi": 17.8, "P": 2.8, "O": 15.1}}, "structure": {"cell": {"a": 6.983, "b": 4.845, "c": 4.781}, "sites": [["Bi", "2a", 0, 0.1279, 0], ["P", "2a", 0, 0.6797, 0.4664], ["O", "2a", 0, 0.3699, 0.4136], ["O", "2a", 0, 0.7101, 0.7863], ["O", "4b", 0.1726, 0.8317, 0.3285]], "relaxed_in": "r²SCAN", "starting_structure": "a calculated one from the Alexandria database"}, "ground_state": {"method": "r²SCAN", "program": "our DFT code", "energy_above_hull_meV_per_atom": 29, "magnetic_order": "none"}, "notes_on_the_results": {"notes": ["The remaining notes are on the crystal's structure and ground state.", "The crystal lies 29 meV per atom above another structure of this formula, one from the Materials Project in space group P2_1/c.", "Without spin–orbit coupling, a wide gap in r²SCAN of an oxide of Bi is typically within about 10% of the measured edge of absorption."]}, "run_times": {"this_property": ["Our DFT code, r²SCAN single point with Bader charges (12 atoms, 240 k-points): 33 s on 4 vCPUs (Intel Xeon)."]}}